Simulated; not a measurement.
{"formula": "PtSO4", "space_group": "P4_2/m", "property": "Seebeck coefficient against doping and temperature", "of": {"carriers": "electrons"}, "method": {"name": "Boltzmann equation at a constant relaxation time, on r²SCAN's bands with spin–orbit coupling", "program": "The DFT code and BoltzTraP2 26.3.1", "known_error": "In our only tests with gaps over 1 eV in r²SCAN, on three oxides and TiCoSb, whose gaps reach 2.2 eV, it fell short of all 14 measured coefficients, typically by a third. Our checks add no k-points between the lines that a note describes, so a value can occasionally be off by several times what they show, above all where many bands cross near an edge, as in a supercell."}, "notes": ["Each mass is that of one parabolic band with as many electrons and the same conductivity or Seebeck coefficient.", "The values without an axis are for grains of all orientations side by side.", "While one sign of carrier conducts, the coefficient depends on how the relaxation time changes with energy, and not on its length. The second set of values has scattering in proportion to the density of states, which in doped crystals missed measurements by more, nearly always falling short, and sometimes had the wrong sign.", "Doping only moves the Fermi level in the static crystal's bands, which is crude at 10²¹ per cm³. Phonon drag and polarons are left out, and whether the crystal can be so doped or so heated isn't calculated.", "The remaining notes are on the crystal's structure and ground state.", "In our tests on compounds of Rh, Ir, Pd, Pt or Au with oxygen or a halogen, the gap in r²SCAN was typically 30 to 50% narrower than HSE06's, which may itself be too wide.", "With spin–orbit coupling a gap in r²SCAN is usually too narrow, so it needn't be nearer the real one than the gap without."], "caution": "Some of these results are doubtful; see the notes after them.", "values": {"net_doping_per_cm3": [1e+18, 1e+19, 1e+20, 1e+21], "seebeck_coefficient_microvolt_per_K": {"300 K": [-753, -555, -357, -168], "600 K": [-825, -626, -428, -232], "900 K": [-849, -651, -452, -253]}, "seebeck_coefficient_with_scattering_by_density_of_states_microvolt_per_K": {"300 K": [-707, -509, -311, -117], "600 K": [-790, -592, -394, -200], "900 K": [-828, -630, -432, -234]}, "seebeck_coefficient_by_axis_microvolt_per_K": {"a": {"300 K": [-785, -587, -389, -200], "600 K": [-854, -655, -457, -259], "900 K": [-869, -671, -472, -272]}, "c": {"300 K": [-725, -527, -328, -132], "600 K": [-779, -581, -382, -182], "900 K": [-805, -606, -408, -207]}}, "conductivity_over_relaxation_time_1e18_per_ohm_m_s": {"300 K": [0.0038, 0.038, 0.38, 3.4], "600 K": [0.0024, 0.024, 0.24, 2.3], "900 K": [0.0018, 0.018, 0.18, 1.7]}, "conductivity_over_relaxation_time_by_axis_1e18_per_ohm_m_s": {"a": {"300 K": [0.0027, 0.027, 0.27, 2.6], "600 K": [0.0022, 0.022, 0.22, 2.2], "900 K": [0.0018, 0.018, 0.18, 1.8]}, "c": {"300 K": [0.006, 0.06, 0.59, 4.8], "600 K": [0.0028, 0.028, 0.28, 2.4], "900 K": [0.0017, 0.017, 0.17, 1.5]}}, "fermi_level_above_the_conduction_band_bottom_eV": {"300 K": [-0.17, -0.11, -0.05, 0.02], "600 K": [-0.4, -0.28, -0.17, -0.04], "900 K": [-0.65, -0.47, -0.29, -0.11]}, "conductivity_mass_in_electron_masses": {"300 K": [7.4, 7.4, 7.5, 8.4], "600 K": [12, 12, 12, 12], "900 K": [16, 16, 16, 17]}, "seebeck_mass_in_electron_masses": {"300 K": [7.5, 7.5, 7.4, 7.2], "600 K": [6.5, 6.5, 6.5, 6.3], "900 K": [5.2, 5.2, 5.2, 5.0]}, "highest_power_factor_over_relaxation_time_1e10_W_per_m_K2_s": {"300 K": 9.4, "600 K": 12, "900 K": 11}, "doping_at_that_power_factor_per_cm3": {"300 K": 9e+20, "600 K": 1e+21, "900 K": 1e+21}, "seebeck_coefficient_at_that_power_factor_microvolt_per_K": {"300 K": -174, "600 K": -232, "900 K": -253}, "gap_of_these_bands_eV": 2.48}, "structure": {"cell": {"a": 4.321, "c": 8.829}, "sites": [["Pt", "2c", 0, 0.5, 0], ["S", "2e", 0, 0, 0.25], ["O", "8k", 0.1874, 0.2173, 0.1571]], "relaxed_in": "r²SCAN", "starting_structure": "a calculated one from the Open Quantum Materials Database"}, "ground_state": {"method": "r²SCAN", "program": "dft", "energy_above_hull_meV_per_atom": 0, "magnetic_order": "none"}, "notes_on_the_results": {"notes": ["The electrons are so heavy that they may hop rather than move in bands, which the calculation assumes.", "The bands have a gap of 2.48 eV, against a gap of 2.64 eV without spin–orbit coupling.", "Within 0.3 eV of their bottom, the conduction bands have minima at Z (one valley) and at Z (one valley, 0.02 eV higher). Valleys with a barrier of under 15 meV between them count as one. Where two bands cross, the interpolation can make the crossing look like a valley.", "The sums count the calculated bands' states within 1.2 eV of the band edges, with BoltzTraP2's limit on the Fermi function's argument (fd._FD_XMAX) set to 60. For the second set, our script finds the mean squared velocity at each energy in bins of 0.005 meV, on up to eight randomly shifted k-meshes.", "BoltzTraP2 interpolated the bands from 203 k-points that symmetry leaves distinct, and misses further points near the edges by about 1 meV. The crystal's lattice planes lie up to 8.8 Å apart, so each k-point near a band edge was put on a line of 12 across the zone, at right angles to those planes. As a check, the sums were repeated with lines of half as many, and with a Fourier series that is smoother from one line to the next, each time with other random shifts. That changes the given tables of Seebeck coefficients and conductivities by 1% or less, with a coefficient's size taken as at least 86 μV/K and at most 500.", "The highest power factor is sought among the dopings of 10¹⁷ to 10²¹ per cm³ that give the coefficient the carriers' own sign, and leave the Fermi level within 0.5 eV of the gap. At 600 and 900 K it is still rising at one of those limits.", "The remaining notes are on the crystal's structure and ground state.", "An estimate puts this formula's other structure higher. It rests on a stored DFT result in the DFT code's r²SCAN+rVV10, shifted by a fit to the scale of the DFT code's r²SCAN. Only the shift depends on a structure that a learned potential relaxed."]}, "run_times": {"this_property": ["r²SCAN+SOC single point with band energies, 2 runs (12 atoms, 64 k-points): 11 s (bands at 40 k-points) and 16 s (bands at 67 k-points) on 16 vCPUs (AMD EPYC).", "r²SCAN+SOC single point with band energies (12 atoms, 64 k-points, bands at 142 k-points): 99 s on 4 vCPUs (Intel Xeon).", "BoltzTraP2, band interpolation and Boltzmann transport, 3 runs (12 atoms, 8 bands): from 11 s (203 irreducible k-points) to 16 s (111 irreducible k-points) on 4 vCPUs (AMD EPYC), summing to 42 s.", "BoltzTraP2, band interpolation and search for valleys (12 atoms, 8 bands, 67 irreducible k-points): 2 s on 4 vCPUs (AMD EPYC).", "Together these used 17 vCPU-minutes."]}}